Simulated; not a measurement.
{"formula": "Rb2AcUS4", "space_group": "P2/m", "property": "relaxed structure and formation energy", "method": {"name": "r²SCAN+rVV10", "program": "dft", "known_error": "On compounds of Pa to Cm in our tests, with or without rVV10, it missed over 50 measured formation enthalpies by 0.07 to 0.08 eV per atom and 147 volumes by 2.2% on average."}, "notes": ["A learned potential took the relaxation's first steps, and DFT finished it. No distortion of lower symmetry was looked for, except any that an order of spins or orbitals brings, so the crystal may be unstable against one.", "The values with spin–orbit coupling rest on a further run, with no atom moved and the spins started along c. All the others leave it out. With Pa to Cm we haven't tested the coupling's effect on the formation energy against measurement, and it can differ much between functionals and between programs.", "The hull is built from a list of measured and predicted phases of these elements, in the same method. Most of those were relaxed by a learned potential and then loosely by DFT, which in a few left the potential's cell as it was.", "In our tests the cohesive energies of Th to Cm missed by up to 1 eV per atom.", "A label such as Rb1 counts that element's sites, in the structure's order.", "The formation energy is relative to bcc Rb, fcc Ac, α-U and orthorhombic S₈.", "Our list of phases has no other structure of this formula, so none was compared.", "A partly filled 5f shell has several states in r²SCAN, and a calculation can end in one that is up to 0.1 eV per atom above the lowest, with another gap and another ranking of the magnetic orders.", "The moments on uranium are the spins alone, without the orbital moment, which opposes the spin and is usually as large or larger. The real moments on uranium, and their order, may be quite different, or they may vanish.", "Actinium and uranium have no stable isotopes, so this crystal is radioactive.", "With spin–orbit coupling a gap in r²SCAN+rVV10 is usually too narrow, so it needn't be nearer the real one than the gap without.", "r²SCAN+rVV10 can choose the wrong magnetic order, or give one to a crystal that really has none."], "caution": "Some of these results are doubtful; see the notes after them.", "structure": {"cell": {"a": 7.467, "b": 4.307, "c": 8.02, "beta": 108.08}, "sites": [["Rb", "1a", 0, 0, 0], ["Rb", "1e", 0.5, 0.5, 0], ["Ac", "1f", 0, 0.5, 0.5], ["U", "1g", 0.5, 0, 0.5], ["S", "2m", 0.2475, 0, 0.7055], ["S", "2n", 0.2792, 0.5, 0.3012]], "relaxed_in": "r²SCAN+rVV10", "before_relaxation": {"source": "a calculated one from the Alexandria database", "space_group": "P2/m", "cell": {"a": 7.457, "b": 4.279, "c": 8.119, "beta": 107.72}, "sites": [["Rb", "1a", 0, 0, 0], ["Rb", "1e", 0.5, 0.5, 0], ["Ac", "1f", 0, 0.5, 0.5], ["U", "1g", 0.5, 0, 0.5], ["S", "2m", 0.2513, 0, 0.7024], ["S", "2n", 0.285, 0.5, 0.3065]]}}, "values": {"formation_energy_eV_per_atom": -1.956, "energy_above_hull_meV_per_atom": null, "cohesive_energy_eV_per_atom": 4.93, "band_gap_eV": 0.17, "gap_is_direct": false, "least_direct_gap_eV": 0.19, "density_g_per_cm3": 5.18, "volume_Å3_per_atom": 30.65, "magnetic_order": "ferromagnetic", "kind_of_order_is_decided_in_this_method": false, "net_moment_μB_per_formula_unit": 3.0, "formation_energy_with_spin_orbit_eV_per_atom": -1.939, "band_gap_with_spin_orbit_eV": 0.0, "dimensions_of_bonding": 3, "is_polar": false, "nearest_neighbours_Å": {"U–S": 2.86, "Ac–S": 2.98, "Rb–S": 3.32}, "neighbours": {"Rb1": "6 S at 3.42 Å [RbS₆ octahedron, angles 78 to 102°]", "Rb2": "6 S at 3.32 Å [RbS₆ octahedron, angles 77 to 103°]", "Ac": "6 S (4 at 2.98 and 2 at 2.99 Å) [AcS₆ octahedron, angles 83 to 97°]", "U": "6 S (2 at 2.86 and 4 at 2.87 Å) [US₆ octahedron, angles 83 to 97°]", "S1": "1 U at 2.86 Å, 2 Ac at 2.98 Å and 3 Rb (2 at 3.32 and 1 at 3.42 Å)", "S2": "2 U at 2.87 Å, 1 Ac at 2.99 Å and 3 Rb (1 at 3.32 and 2 at 3.42 Å)"}, "lowest_mixture_of_other_formulas": null, "energy_above_that_mixture_meV_per_atom": null}, "notes_on_the_results": {"notes": ["Through its 6 S, Ac shares edges with 2 Ac and 4 U. Through its 6 S, U shares edges with 4 Ac and 2 U. That count leaves out Rb.", "The magnetic order is undecided, since the lowest states are too close to rank with confidence.", "The gap depends on the order: in r²SCAN+rVV10 and on the same k-points, another state, with opposed spins and no net moment, has a gap that is 0.07 eV wider.", "The band gap is indirect, from Γ to the zone-boundary point k = (0.5, 0.5, −0.5). Both edges of the gap belong to the majority spin. The least direct gap within one spin lies at Γ. r²SCAN puts the filled 5f levels of uranium too high and the empty ones too low, so the real gap may be much wider than r²SCAN's. Here k is in the reciprocal axes of the conventional cell.", "With spin–orbit coupling any gap is at most 0.04 eV.", "A run with spin–orbit coupling can settle in several states, so it was started both afresh and from the saved density of a run without the coupling. The start from the density gives the values with the coupling, since it ended 28 meV per uranium atom below the fresh start, which had no gap, or one under 0.05 eV. These starts can't rule out a still lower state. Each run that read the density was on the DFT code, and its time includes a repeat of the run that saved it."]}, "run_times": {"relaxation_and_ground_state": ["The learned potential PET-OMat, first guess at the structure, which DFT may not use (8 atoms): 7 s on 4 vCPUs (AMD EPYC).", "r²SCAN+rVV10 single point, 5 runs (8 atoms): from 38 s (80 k-points, light settings) to 5.1 min (80 k-points, spin-polarised, light settings) on 4 vCPUs (Intel Xeon), summing to 16 min.", "r²SCAN+rVV10 single point, 15 runs (spin-polarised): from 46 s (16 atoms, 40 k-points, light settings) to 19 min (32 atoms, 40 k-points) on 16 vCPUs (Intel Xeon), summing to 55 min.", "r²SCAN+rVV10 relaxation (8 atoms, 168 k-points, spin-polarised, 5 steps): 2.5 min on 16 vCPUs (AMD EPYC).", "r²SCAN+rVV10 single point with band energies, 2 runs (8 atoms, 160 k-points, spin-polarised): 3.0 min (bands at 21 k-points) and 3.8 min (bands at 144 k-points) on 16 vCPUs (Intel Xeon).", "r²SCAN+rVV10 single point with band energies (8 atoms, 50 k-points, bands at 12 k-points, spin-polarised): 3.0 min on 4 vCPUs (Intel Xeon).", "r²SCAN+rVV10+SOC single point with band energies (8 atoms, 50 k-points, bands at 12 k-points): 3.2 min on 16 vCPUs (Intel Xeon).", "r²SCAN+rVV10+SOC single point with band energies (8 atoms, 50 k-points, bands at 12 k-points): 7.9 min on 4 vCPUs (Intel Xeon).", "Together these used 20 vCPU-hours."]}}